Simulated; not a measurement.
{"series": "Cu in silicides, on a metal's site", "what_changes": "the host", "about": "These values are gathered from the members' own records, and the series may have further members that aren't given here. A pair of members is compared in the methods that have both. The methods disagree on it if two put it in opposite orders, each by more than any stated margin, and it's otherwise too close to tell if one is within that margin. Signs are counted likewise. A percentage is null where the mean size is within the margin. Agreement between methods doesn't show that they're right.", "quantities": [{"quantity": "the solution energy from the guest's element, with the replaced atom going to its own pure element, in eV", "methods_and_checks": [{"for": ["TiSi (Ti site)", "Ti₅Si₃ (Ti site)", "CoSi₂ (Co site)", "NiSi (Ni site)", "NiSi₂ (Ni site)", "Ni₂Si (Ni site)", "Ni₃Si (Ni site)", "ZrSi₂ (Zr site)", "NbSi₂ (Nb site)", "MoSi₂ (Mo site)", "Mo₃Si (Mo site)", "CsCl-type RuSi (Ru site)", "RhSi (Rh site)", "Pd₂Si (Pd site)", "TaSi₂ (Ta site)", "WSi₂ (W site)", "IrSi (Ir site)"], "about": "Calculated in the DFT code at 0 K, at r²SCAN's structures, which began from a learned potential's search. The other methods are single points. These solution energies haven't been checked against measurements."}, {"for": ["VSi₂ (V site)", "CoSi (Co site)"], "about": "The other methods are single points. These solution energies haven't been checked against measurements."}], "members": [{"member": "TiSi (Ti site)", "r²SCAN": 3.11, "PBEsol": 2.97, "RPBE": 2.76, "optB86b-vdW": 2.91}, {"member": "Ti₅Si₃ (Ti site)", "r²SCAN": 1.75, "PBEsol": 1.67, "RPBE": 1.61, "optB86b-vdW": 1.68}, {"member": "VSi₂ (V site)"}, {"member": "CoSi (Co site)"}, {"member": "CoSi₂ (Co site)", "r²SCAN": 1.07, "PBEsol": 1.34, "RPBE": 1.27, "optB86b-vdW": 1.34}, {"member": "NiSi (Ni site)", "r²SCAN": 1.36, "PBEsol": 1.35, "RPBE": 1.31, "optB86b-vdW": 1.34}, {"member": "NiSi₂ (Ni site)", "r²SCAN": 2.04, "PBEsol": 1.9, "RPBE": 1.77, "optB86b-vdW": 1.82}, {"member": "Ni₂Si (Ni site)", "r²SCAN": 0.76, "PBEsol": 0.81, "RPBE": 0.79, "optB86b-vdW": 0.81}, {"member": "Ni₃Si (Ni site)", "r²SCAN": 0.41, "PBEsol": 0.44, "RPBE": 0.43, "optB86b-vdW": 0.43}, {"member": "ZrSi₂ (Zr site)", "r²SCAN": 3.71, "PBEsol": 3.72, "RPBE": 3.43, "optB86b-vdW": 3.61}, {"member": "NbSi₂ (Nb site)", "r²SCAN": 3.59, "PBEsol": 3.29, "RPBE": 3.19, "optB86b-vdW": 3.25}, {"member": "MoSi₂ (Mo site)", "note": "Its own record lists a doubt.", "r²SCAN": 3.47, "PBEsol": 3.2, "RPBE": 3.09, "optB86b-vdW": 3.13}, {"member": "Mo₃Si (Mo site)", "r²SCAN": 1.97, "PBEsol": 1.95, "RPBE": 1.83, "optB86b-vdW": 1.89}, {"member": "CsCl-type RuSi (Ru site)", "r²SCAN": 2.66, "PBEsol": 2.47, "RPBE": 2.43, "optB86b-vdW": 2.44}, {"member": "RhSi (Rh site)", "r²SCAN": 1.66, "PBEsol": 1.64, "RPBE": 1.55, "optB86b-vdW": 1.54}, {"member": "Pd₂Si (Pd site)", "r²SCAN": 0.87, "PBEsol": 0.89, "RPBE": 0.83, "optB86b-vdW": 0.87}, {"member": "TaSi₂ (Ta site)", "r²SCAN": 3.38, "PBEsol": 3.11, "RPBE": 2.99, "optB86b-vdW": 3.06}, {"member": "WSi₂ (W site)", "note": "Its own record lists a doubt.", "r²SCAN": 3.11, "PBEsol": 2.88, "RPBE": 2.72, "optB86b-vdW": 2.79}, {"member": "IrSi (Ir site)", "r²SCAN": 0.81, "PBEsol": 0.76, "RPBE": 0.7, "optB86b-vdW": 0.66}]}, {"quantity": "the migration barrier of the guest and a vacancy as a pair, along the easiest direction, in eV"}, {"quantity": "the activation energy at a fixed concentration of vacancies, in eV"}, {"quantity": "the binding energy of the lowest pair of the guest and a vacancy, positive where they attract, in eV"}]}